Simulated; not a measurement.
{"formula": "VNi4Ga3", "space_group": "P4/mmm", "property": "magnetocrystalline anisotropy and orbital moments", "method": {"name": "r²SCAN with spin–orbit coupling, in the projected form, by second variation, summed by tetrahedra", "program": "dft", "known_error": "On 20 ferromagnetic metals in our tests, given their measured structures and orders, it had the measured easy direction for 16 and the anisotropy constant within a factor of two for 10, but another order can reverse its sign. r²SCAN has no unique form for spins that can tilt. On 60 random magnets with small cells, in the DFT code but with smearing, older PAW data and coarser k-meshes, the spin–orbit part in its multicollinear form, which we trust less, differed from the projected form's by a median of 21%, and had the other sign for 6. In the projected form, second variation came within 10% of self-consistent runs for 56 of the 58 of those that had both."}, "notes": ["The anisotropy is for 0 K, and includes the dipolar energy. We haven't tested the orbital moments against measurements.", "An element's sites are numbered as they come in the structure.", "The remaining notes are on the crystal's structure and ground state.", "r²SCAN can give a metal moments that are too large, or that the real one lacks, and can choose the wrong order."], "caution": "The crystal's structure or ground state is in some doubt; see the notes after the results.", "structure": {"cell": {"a": 2.815, "c": 12.096}, "sites": [["V", "1a", 0, 0, 0], ["Ni", "2h", 0.5, 0.5, 0.1306], ["Ni", "2h", 0.5, 0.5, 0.3778], ["Ga", "1b", 0, 0, 0.5], ["Ga", "2g", 0, 0, 0.2521]], "relaxed_in": "r²SCAN", "starting_structure": "a calculated one from the Alexandria database"}, "values": {"anisotropy_constant_MJ_per_m3": -0.2, "anisotropy_energy_meV_per_magnetic_atom": -0.12, "easy_plane_at_right_angles_to": "c", "direction_is_clear_of_the_k_point_error": true, "orbital_moments_μB": {"spins along c": {"V": -0.001, "Ni1": 0.026}, "spins along a": {"V": -0.002, "Ni1": 0.018}}}, "ground_state": {"method": "r²SCAN", "program": "dft", "energy_above_hull_meV_per_atom": 56, "magnetic_order": "antiferromagnetic", "kind_of_order_is_decided_in_this_method": false}, "notes_on_the_results": {"notes": ["In the calculated order, spins are parallel out to 11.94 Å, and opposed in all of the V–V pairs at 12.10 Å and in all at 12.42 Å. The real crystal's pattern can be another.", "Spin–orbit coupling is added to the collinear state by second variation. In r²SCAN the spin moments within atomic spheres are V ±1.26, Ni1 ±0.37 μB. The magnetic atoms are taken to be those of V.", "The spins lie in the plane at right angles to c. Along c they cost 0.118 meV per magnetic atom more, so K = −0.198 MJ/m³, to within about 0.016 from the k-points and how they are summed.", "In meV per magnetic atom, the energy along a less that along c is made of −0.050 from spin–orbit coupling in second variation with smearing, −0.018 from removing the smearing and −0.050 from the dipolar fields between the atoms (without a sample's shape). Half the change in each element's spin–orbit energy is V −0.016, Ni −0.030, Ga −0.003. That splits what two elements cause together equally between them, and would add up to the first part if second order were exact.", "Orbital moments are means over a site's atoms, projected on orthogonalised (Löwdin) atomic orbitals, in second variation, and positive where parallel to the atom's spin.", "The dipolar part is summed over the spin density of the run without spin–orbit coupling. It leaves out each atom's field on itself, taking an atom to be all the points that lie nearest to it. With touching spheres as the atoms, it would be −0.051 meV per magnetic atom, in place of −0.050.", "In its projected form, r²SCAN sees the spin density only along the direction that is being tested, so a tilt of the spins away from that direction has no exchange field.", "The finest k-mesh has 1,568 points. The directions' energies are summed on it by tetrahedra, which have no smearing but converge more slowly with the k-mesh. The density, the spin and orbital moments and the elements' shares have a Gaussian smearing of 0.1 eV. The PAW data and the cutoff, of 528 eV, are the defaults of the DFT code.", "The remaining notes are on the crystal's structure and ground state.", "The magnetic order is undecided, since the lowest states are too close to rank with confidence."]}, "run_times": {"this_property": ["r²SCAN single point (16 atoms, 196 k-points, spin-polarised): 11 s on 8 vCPUs (Intel Xeon).", "NumPy and SciPy, dipolar sum over the spin density: 3 s on 8 vCPUs (Intel Xeon).", "r²SCAN single point with force-theorem magnetic anisotropy, continued from the converged state, 2 runs (16 atoms, 196 k-points, spin-polarised): 47 s and 2.5 min (1,568-point k-mesh for the non-self-consistent bands) on 8 vCPUs (Intel Xeon).", "Together these used 28 vCPU-minutes."]}}